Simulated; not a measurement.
{"formula": "SrAg2Zn2", "space_group": "P4/nmm", "property": "electric field gradients and quadrupole couplings", "method": {"name": "r²SCAN", "program": "dft", "known_error": "In our tests on 74 crystals, 83 quadrupole couplings of various elements lay typically 10% from the measured ones, and within 25% four times in five, though small ones can be far off."}, "notes": ["The gradients are for atoms at rest. Vzz is the tensor's principal value of largest size. A coupling is the size of eQVzz/h, for the isotope's tabulated quadrupole moment Q (Stone, IAEA, INDC(NDS)-0833, 2021). A site's number counts its element's sites in the structure's order."], "caution": "Some of these results are doubtful; see the notes after them.", "structure": {"origin_choice": 2, "cell": {"a": 4.597, "c": 10.273}, "sites": [["Sr", "2c", 0.25, 0.25, 0.2498], ["Ag", "2a", 0.75, 0.25, 0], ["Ag", "2c", 0.25, 0.25, 0.6249], ["Zn", "2b", 0.75, 0.25, 0.5], ["Zn", "2c", 0.25, 0.25, 0.8763]], "relaxed_in": "r²SCAN", "starting_structure": "a calculated one from the Alexandria database"}, "values": {"sites": {"Sr": {"Vzz_1e21_V_per_m2": 0.62, "asymmetry": 0.0, "isotope": "87Sr", "quadrupole_coupling_size_MHz": 4.56, "highest_NQR_line_MHz": 0.76}, "Ag1": {"Vzz_1e21_V_per_m2": 6.58, "asymmetry": 0.0}, "Ag2": {"Vzz_1e21_V_per_m2": -2.32, "asymmetry": 0.0}, "Zn1": {"Vzz_1e21_V_per_m2": 2.12, "asymmetry": 0.0, "Vzz_axis": "along c", "isotope": "67Zn", "quadrupole_coupling_size_MHz": 6.26, "highest_NQR_line_MHz": 1.88}, "Zn2": {"Vzz_1e21_V_per_m2": -1.59, "asymmetry": 0.0, "Vzz_axis": "along c (towards a neighbouring Ag)", "isotope": "67Zn", "quadrupole_coupling_size_MHz": 4.68, "highest_NQR_line_MHz": 1.4}}}, "ground_state": {"method": "r²SCAN", "program": "dft", "energy_above_hull_meV_per_atom": 41, "magnetic_order": "none"}, "notes_on_the_results": {"notes": ["At Sr, Ag1 and Ag2, a coarser mesh of k-points may change the gradient by up to a quarter, or by 0.04 × 10²¹ V/m² where it is small."]}, "run_times": {"this_property": ["r²SCAN single point with electric field gradients, 2 runs (10 atoms): 17 s (1,800 k-points) and 17 s (968 k-points) on 16 vCPUs (Intel Xeon)."]}}